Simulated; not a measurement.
{"formula": "DySbI6", "space_group": "C2", "property": "refractive index and optical absorption", "method": {"name": "r²SCAN+rVV10 by independent particles, moved to HSE06's gap, without excitons, local fields, phonons or spin–orbit coupling", "program": "our DFT code", "known_error": "We have no test with 4f electrons held in the core, and in our tests on 54 other crystals with direct gaps over 1.2 eV, it missed the refractive index measured below the gap by 3% on average."}, "notes": ["The onsets share the error of HSE06's gap. In our tests on six semiconductors with 4f electrons in the core, HSE06's gap was narrower than the measured one, mostly an edge of absorption, by 0.35 eV on average and by up to 0.6.", "Coordinates of k are in the reciprocal axes of the conventional cell.", "The remaining notes are on the crystal's structure and ground state.", "Dy is calculated as trivalent, with its 4f electrons held in the core, so their moment and levels are left out. Its PAW file is pslibrary's, regenerated with an added f projector that was set by agreement with VASP.", "The gap in r²SCAN+rVV10 is usually too narrow, but the 4f levels that are left out, above all Pr's and Tb's, can really lie inside a wide gap, and make the real one narrower still.", "With spin–orbit coupling a gap in r²SCAN+rVV10 is usually too narrow, so it needn't be nearer the real one than the gap without.", "The ground state's values with spin–orbit coupling are our DFT code's without it, plus the changes that VASP finds in r²SCAN, since our DFT code can't add it with our PAW files that hold 4f electrons in the core."], "caution": "Some of these results are doubtful; see the notes after them.", "values": {"refractive_index_at_long_wavelengths": 2.41, "electronic_permittivity": 5.81, "refractive_index_at_589_nm": 2.64, "refractive_index_at_589_nm_by_polarisation": {"perpendicular to the ab plane": 2.57, "along b": 2.68, "along a": 2.68}, "birefringence_at_long_wavelengths": 0.065, "birefringence_at_589_nm": 0.105, "abbe_number": 7.0, "onset_of_direct_absorption_at_1_per_μm_eV": 3.12, "onset_above_band_gap_eV": 0.1, "onset_of_direct_absorption_at_10_per_μm_eV": 3.23, "direct_absorption_at_589_nm_per_μm": 0, "efficiency_of_an_ideal_solar_cell_0.5_μm_thick_by_direct_absorption_percent": 3.1}, "structure": {"cell": {"a": 7.477, "b": 12.943, "c": 7.371, "beta": 109.62}, "sites": [["Dy", "2a", 0, 0, 0], ["Sb", "2a", 0, 0.6667, 0], ["I", "4c", 0.2418, 0.8341, 0.2547], ["I", "4c", 0.2474, 0.0031, 0.7495], ["I", "4c", 0.2481, 0.6635, 0.7498]], "relaxed_in": "r²SCAN+rVV10", "starting_structure": "a calculated one from the Open Quantum Materials Database"}, "ground_state": {"method": "r²SCAN+rVV10", "program": "our DFT code", "energy_above_hull_meV_per_atom": 3, "magnetic_order_without_4f_moments": "none"}, "notes_on_the_results": {"notes": ["Every transition is moved up by 0.42 eV, which makes the least direct gap 3.12 eV, as in HSE06. The band gap in HSE06 is 3.02 eV, and without phonons nothing is absorbed between the two.", "The transition across r²SCAN+rVV10's least direct gap, at a point near k = (0.23, 0, 0.3), is allowed: its Kane energy 2|p|²/m is 1.88 eV, as a mean over polarisations.", "Some polarisation reaches 1 per μm at 3.12 eV, and at 3.21 eV all of them do, a spread of 0.09 eV. The first polarisation lies perpendicular to the bc plane and the last along c, 88° apart.", "Up to 10 eV, the mean ε₂, smoothed by 0.1 eV, has peaks of 11 at 3.5 eV, 9.6 at 4.7 eV and 5.2 at 7.6 eV.", "Sunlight (AM1.5G) offers 1.8 mA/cm² above the band gap of 3.02 eV, of which a film 500 nm thick on a mirror, with no reflection at its front, absorbs 1.3 by direct transitions. With only the radiative loss of a perfect absorber with that gap, a film's efficiency would be 3.1%.", "Local fields would lower the index and the absorption most for light polarised perpendicular to its layers. In our tests on four layered semiconductors, that index less the one within the layers was 0.2 to 0.6 too high, so a large birefringence may be half the real one, and a small one many times too small or of the wrong sign. If p, d or f levels of Sb and I form a band edge, spin–orbit coupling mixes them, which can shrink the spread between polarisations. The 4f electrons of Dy are held in the core, so every transition from or to them is missing, and the real crystal can absorb light below these onsets.", "Spin–orbit coupling, which is left out, narrows the least direct gap by an estimated 0.28 eV, and may move the onsets by as much.", "The remaining notes are on the crystal's structure and ground state.", "The ground state's band edges weren't searched for again with spin–orbit coupling, so its gap with that may be too wide."]}, "run_times": {"this_property": ["Our DFT code, HSE06 single point with band energies (8 atoms, 3×3×3 k-mesh, bands at 9 k-points): 2.9 min on 16 vCPUs (Intel Xeon).", "Our DFT code, r²SCAN+rVV10 single point with independent-particle optics (8 atoms, 60 k-points, 30-point k-mesh for the optics, 125 bands, k·p interpolation between the k-points): 2.6 min on 4 vCPUs (Intel Xeon).", "Our DFT code, r²SCAN+rVV10 single point with independent-particle optics (8 atoms, 60 k-points, 1 k-point for the optics, 27 empty bands): 74 s on 4 vCPUs (Intel Xeon).", "Together these used 62 vCPU-minutes."]}}